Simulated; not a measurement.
{"formula": "C6H12N2NiO6", "space_group": "P2_1", "property": "Bader charges", "method": {"name": "r²SCAN+U+rVV10 (U = 2.4 eV on Ni), with Bader's analysis of the density", "program": "our DFT code", "known_error": "In our tests on over 100 crystals, our DFT code's and VASP's mean charges of an element differed by 0.01 e in the median, and by about 0.3 e at most, in perchlorates, where our DFT code's match a calculation with all the electrons."}, "notes": ["Sites are numbered by element in the order of the structure's list, and are given only where an element's atoms differ by 0.05 e or more.", "A Bader charge is not an oxidation state: in a salt it's usually smaller, and in an alloy it also counts how the atoms share the space.", "Our own script averages the atoms' charges, and gives any maximum of the density on a bond between two like atoms of a non-metal or metalloid to those atoms.", "The remaining notes are on the crystal's structure and ground state.", "In our tests on oxides of divalent Mn or Ni, the gap in r²SCAN with a U was mostly too narrow, by up to 1.8 eV.", "r²SCAN+U+rVV10 can choose the wrong magnetic order, or give one to a crystal that really has none."], "caution": "The crystal's structure or ground state is in some doubt; see the notes after the results.", "structure": {"cell": {"a": 5.623, "b": 8.124, "c": 9.776, "beta": 91.33}, "sites": [["N", "2a", 0.0401, 0, 0.3734], ["N", "2a", 0.3028, 0.0322, 0.0816], ["H", "2a", 0.0743, 0.1166, 0.69], ["H", "2a", 0.1044, 0.8821, 0.3757], ["H", "2a", 0.0879, 0.3955, 0.3713], ["H", "2a", 0.1555, 0.0724, 0.4291], ["H", "2a", 0.2378, 0.9368, 0.023], ["H", "2a", 0.2881, 0.3862, 0.5948], ["H", "2a", 0.3194, 0.904, 0.7673], ["H", "2a", 0.3644, 0.5009, 0.372], ["H", "2a", 0.3746, 0.52, 0.122], ["H", "2a", 0.4485, 0.9896, 0.1343], ["H", "2a", 0.4576, 0.7051, 0.2041], ["H", "2a", 0.4825, 0.7362, 0.9542], ["Ni", "2a", -0.0013, 0.0919, 0.1816], ["C", "2a", 0.1835, 0.5044, 0.4094], ["C", "2a", 0.1699, 0.2827, 0.9632], ["C", "2a", 0.1962, 0.4998, 0.5644], ["C", "2a", 0.3488, 0.6421, 0.6207], ["C", "2a", 0.3786, 0.1663, 0.9915], ["C", "2a", 0.4758, 0.103, 0.8571], ["O", "2a", 0.0221, 0.7574, 0.9757], ["O", "2a", 0.0655, 0.6503, 0.365], ["O", "2a", 0.2055, 0.3995, 0.8816], ["O", "2a", 0.2815, 0.704, 0.7358], ["O", "2a", 0.2887, 0.022, 0.7846], ["O", "2a", 0.474, 0.1877, 0.44]], "relaxed_in": "r²SCAN+U+rVV10 (U = 2.4 eV on Ni)", "starting_structure": "a measured one from the Crystallography Open Database"}, "values": {"mean_charges_e": {"N": -1.17, "H": 0.28, "Ni": 1.29, "C": 0.86, "O": -1.25}, "charges_of_unlike_sites_e": {"H1": 0.64, "H2": 0.46, "H3": 0.02, "H4": 0.45, "H5": 0.45, "H6": 0.09, "H7": 0.65, "H8": 0.06, "H9": 0.04, "H10": 0.44, "H11": 0.05, "H12": 0.08, "C1": 0.53, "C2": 1.71, "C3": 0.32, "C4": 1.71, "C5": 0.33, "C6": 0.54, "O1": -1.26, "O2": -1.21, "O3": -1.27, "O4": -1.26, "O5": -1.22, "O6": -1.27}, "mean_basin_volumes_Å3": {"N": 12.9, "H": 4.4, "Ni": 11.2, "C": 6.2, "O": 15.9}}, "ground_state": {"method": "r²SCAN+U+rVV10", "program": "our DFT code", "energy_above_hull_meV_per_atom": 141, "magnetic_order": "ferromagnetic", "kind_of_order_is_decided_in_this_method": false}, "notes_on_the_results": {"notes": ["The remaining notes are on the crystal's structure and ground state.", "The magnetic order is undecided, since the lowest states are too close to rank with confidence."]}, "run_times": {"this_property": ["Our DFT code, r²SCAN+U+rVV10 single point with Bader charges (54 atoms, 90 k-points, spin-polarised): 2.1 min on 16 vCPUs (AMD EPYC)."]}}